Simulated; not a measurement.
{"formula": "RbOCN", "space_group": "Ima2", "property": "electric field gradients and quadrupole couplings", "method": {"name": "r²SCAN", "program": "dft", "known_error": "In our tests on 74 crystals, 83 quadrupole couplings of various elements lay typically 10% from the measured ones, and within 25% four times in five, though small ones can be far off."}, "notes": ["The gradients are for atoms at rest. Vzz is the tensor's principal value of largest size. A coupling is the size of eQVzz/h, for the isotope's tabulated quadrupole moment Q (Stone, IAEA, INDC(NDS)-0833, 2021).", "The remaining notes are on the crystal's structure and ground state.", "The gap in r²SCAN is typically 20 to 30% too narrow, by our tests."], "caution": "The crystal's structure or ground state is in some doubt; see the notes after the results.", "structure": {"cell": {"a": 7.391, "b": 6.242, "c": 6.299}, "sites": [["Rb", "4a", 0, 0, 0], ["C", "4b", 0.25, 0.0009, 0.4974], ["O", "4b", 0.25, 0.6363, 0.1351], ["N", "4b", 0.25, 0.1337, 0.3623]], "relaxed_in": "r²SCAN", "starting_structure": "a calculated one from the Materials Project"}, "values": {"sites": {"Rb": {"Vzz_1e21_V_per_m2": 2.58, "asymmetry": 0.7, "isotope": "87Rb", "quadrupole_coupling_size_MHz": 8.34, "highest_NQR_line_MHz": 4.5}, "C": {"Vzz_1e21_V_per_m2": -3.0, "asymmetry": 0.03}, "O": {"Vzz_1e21_V_per_m2": 11.3, "asymmetry": 0.02, "isotope": "17O", "quadrupole_coupling_size_MHz": 6.99, "highest_NQR_line_MHz": 2.1}, "N": {"Vzz_1e21_V_per_m2": -1.35, "asymmetry": 0.36, "Vzz_axis": "towards a neighbouring C", "isotope": "14N", "quadrupole_coupling_size_MHz": 0.669, "highest_NQR_line_MHz": 0.562}}}, "ground_state": {"method": "r²SCAN", "program": "dft", "energy_above_hull_meV_per_atom": 29, "magnetic_order": "none"}, "notes_on_the_results": {"notes": ["By Löwdin's projections, N's p orbital along the axis of Vzz holds 1.42 electrons, and the two across it 1.33 each on average. These counts move charge from anions to cations, so they compare only between sites with like neighbours, and to about 0.03 electron. In our tests an imbalance of under 0.2 electron followed the gradient poorly.", "The remaining notes are on the crystal's structure and ground state.", "The crystal lies 29 meV per atom above another structure of this formula, one from our own calculations in space group R-3c."]}, "run_times": {"this_property": ["r²SCAN single point with electric field gradients (8 atoms, 288 k-points): 5 s on 4 vCPUs (AMD EPYC).", "r²SCAN single point (8 atoms, 288 k-points): 10 s on 4 vCPUs (Intel Xeon).", "Together these used 60 vCPU-seconds."]}}